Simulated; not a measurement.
{"formula": "Sc4FeRh", "space_group": "C2/c", "property": "altermagnetism and spin splitting", "method": {"name": "r²SCAN", "program": "dft", "known_error": "Its classing of a given order agreed with a second analysis for all 137 antiferromagnets in our tests, so it is as sure as the calculated order and structure."}, "notes": ["The remaining notes are on the crystal's structure and ground state.", "r²SCAN puts the magnetic metals Cr, Fe and Co too low in energy beside many of their compounds, so one that has been made can seem unstable, most of all where that element is among its competing phases.", "r²SCAN can give a metal moments that are too large, or that the real one lacks, and can choose the wrong order."], "structure": {"cell": {"a": 8.258, "b": 12.191, "c": 5.523, "beta": 120.57}, "sites": [["Sc", "8f", 0.128, 0.1773, 0.0978], ["Sc", "8f", 0.1973, 0.4364, 0.2797], ["Fe", "4e", 0, 1.0012, 0.25], ["Rh", "4e", 0, 0.64, 0.25]], "relaxed_in": "r²SCAN", "starting_structure": "a calculated one from the Alexandria database"}, "values": {"is_altermagnet": false, "largest_spin_moment_within_a_sphere_μB": 2.0}, "ground_state": {"method": "r²SCAN", "program": "dft", "energy_above_hull_meV_per_atom": 107, "magnetic_order": "antiferromagnetic"}, "notes_on_the_results": {"notes": ["In the calculated order, spins are parallel out to 5.52 Å, and opposed in all of the Fe–Fe pairs at 7.06 Å and in all at 7.11 Å. The real crystal's pattern can be another.", "It isn't an altermagnet, since a translation takes one spin's atoms to the other's, which makes the two spins' bands the same at every k-point. None of the orders that were searched is one."]}}